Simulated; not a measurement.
{"formula": "Ba(O2)2", "space_group": "C2/c", "property": "orbital make-up of the electronic states", "method": {"name": "r²SCAN, with Löwdin's projections of the states", "program": "our DFT code", "known_error": "In our tests on 61 crystals, our DFT code and VASP agreed within 0.05 eV on a centre and 1 point on a share nine times in ten, but another choice of orbitals often changes a share by 10 to 60% of itself, and typically moves a centre by 0.1 eV, or by 0.3 for an early metal's d and 0.7 for a metal's p."}, "notes": ["Our DFT code projects the states on free atoms' orbitals, made orthogonal by Löwdin's method, and our own script averages over energy, so counts and shares are approximate.", "A shell's centre is the mean energy of the middle 80% of its filled states, over all its element's atoms, and its marks are the means around their 10% and 90% points. Its count includes its share of the bonds, so a formally empty shell has one too.", "What a shell has below the lowest energy that is counted, as in the 2s bands of N, O and F, is left out, so its count can be short.", "Energies are from the Fermi level, and states are counted down to −12 eV, or −17 for Ba 5p. A shell may have gaps between its marks, so its centre is a mean and needn't be a level. Weight in a distant band can pull a mark far out, and the centre too.", "Densities of states are of both spins, and are converged to about 5%, except beside narrow peaks and in dips. Those at the Fermi level are averaged over about 0.1 eV, so beside a steep edge they take in its tail.", "The rest of the states lies in shells that aren't named, such as most elements' outer s, or in no orbital, as between the atoms. Most metals' empty p shells aren't projected on, so their neighbours' counts and shares take in part of that weight.", "The empty d shell of Ba is projected on for the shares, and not for the counts.", "The d shell of Ba is wide enough to take in part of the neighbours' states, so its weight at the Fermi level can be too high.", "These states are calculated without spin–orbit coupling, which would split Ba 5p.", "The remaining notes are on the crystal's structure and ground state.", "r²SCAN can give a metal moments that are too large, or that the real one lacks, and can choose the wrong order."], "caution": "The crystal's structure or ground state is in some doubt; see the notes after the results.", "structure": {"cell": {"a": 5.11, "b": 8.391, "c": 6.743, "beta": 91.84}, "sites": [["Ba", "4e", 0, 0.149, 0.25], ["O", "8f", 0.0636, 0.1685, 0.6617], ["O", "8f", 0.0909, 0.4587, 0.042]], "relaxed_in": "r²SCAN", "starting_structure": "a calculated one from the Alexandria database"}, "values": {"filled_shells": {"Ba 5p": {"electrons_per_atom": 6.0, "centre_eV": -11.96, "lower_mark_eV": -12.3, "upper_mark_eV": -10.6}, "O 2p": {"electrons_per_atom": 4.2, "centre_eV": -4.68, "lower_mark_eV": -7.9, "upper_mark_eV": -0.6}}, "states_at_the_fermi_level_per_eV_per_atom": 0.4, "mean_states_per_eV_per_atom_in_ranges_from_the_fermi_level": {"−1.5 to 0 eV": 0.53, "−0.3 to 0 eV": 0.57, "0 to 0.3 eV": 0.51, "0 to 1.5 eV": 0.27}, "shares_at_the_fermi_level_percent": {"O 2p": 93, "Ba 5d": 4, "the rest": 3}, "states_at_the_fermi_level_per_eV_per_atom_of_its_element": {"Ba 5d": 0.075, "O 2p": 0.47}}, "ground_state": {"method": "r²SCAN", "program": "our DFT code", "energy_above_hull_meV_per_atom": 58, "magnetic_order": "ferromagnetic", "kind_of_order_is_decided_in_this_method": false}, "notes_on_the_results": {"notes": ["Within 1.5 eV of the Fermi level the density of states, per eV and atom and averaged over about 0.1 eV, is highest (0.86) at −0.80 eV. It stays above half of that from −1.23 to −0.53 eV. Within 1.5 eV of the Fermi level it is lowest (0.000) at the upper end of that range.", "The remaining notes are on the crystal's structure and ground state.", "The magnetic order is undecided, since the lowest states are too close to rank with confidence.", "The crystal's O₂ or O₃ groups have unpaired electrons, which r²SCAN spreads into a band. The superoxides of K, Rb and Cs are really insulators (Kováčik et al., 2012, arXiv:1206.1423), and this crystal may well be one too."]}, "run_times": {"this_property": ["Our DFT code, r²SCAN single point with density of states, 2 runs (10 atoms, 384 k-points, 2,250-point k-mesh for the density of states, spin-polarised): 49 to 59 s each on 16 vCPUs (AMD EPYC).", "Of these, the runs added for the analysis of the shells used 16 vCPU-minutes.", "Of these, the runs added for the analysis of the Fermi level used 13 vCPU-minutes."]}}